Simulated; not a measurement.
{"formula": "NaAsSe2", "space_group": "Pbca", "property": "relaxed structure and ground state", "method": {"name": "OFR2", "program": "VASP 6.6.1", "in_general": "The crystal is relaxed with density functional theory in VASP, a plane-wave PAW code, using OFR2, a meta-GGA functional that takes the density's Laplacian in place of the orbitals' kinetic energy, with spin. DFT starts from a learned potential's guess (PET-MAD or PET-OMat) where that lies near the starting structure, and from the starting structure too where the guess goes far. A few collinear magnetic orders are tried wherever a moment survives, and the relaxation keeps the starting symmetry unless such an order lowers it. All this is at 0 K, for perfectly ordered crystals, without zero-point energy, spin–orbit coupling, a Hubbard U or long-range dispersion forces. VASP gives the energies, forces and stresses, and our own optimiser moves the atoms and the cell, with the stress corrected for the finite cutoff. In our tests 14 of 17 magnets with up to four atoms gave a result, for 4 to 38 core-hours each, and most larger ones hadn't after three hours on 16 CPUs. Its stress missed its energy's slope by enough to move the volumes of elemental H, Mn and Fe by 4 to 5%, and its forces on Zr were noisy by up to 0.08 eV/Å. Two elements that it doesn't take here converged in it to energies that seem too low by over 0.1 eV per atom, and a compound could do the same.", "caveats": ["In our tests this functional took one or more elements, which it isn't run on, to energies that seem too low by over 0.1 eV per atom. A compound could do the same."]}, "structure": {"cell": {"a": 5.779, "b": 23.991, "c": 11.769}, "sites": [["Na", "8c", 0.2139, 0.2512, 0.1236], ["Na", "8c", 0.2383, 0.4982, 0.6247], ["As", "8c", 0.21, 0.609, 0.8545], ["As", "8c", 0.2401, 0.1418, 0.3542], ["Se", "8c", 0.1652, 0.1257, 0.1498], ["Se", "8c", 0.2137, 0.2381, 0.3733], ["Se", "8c", 0.2156, 0.1246, 0.6499], ["Se", "8c", 0.2387, 0.5128, 0.8742]], "relaxed_in": "OFR2", "starting_structure": "a measured one from the Crystallography Open Database", "before_relaxation": {"space_group": "Pbca", "cell": {"a": 5.83, "b": 24.27, "c": 11.82}, "sites": [["Na", "8c", 0.199, 0.2481, 0.1247], ["Na", "8c", 0.2401, 0.5007, 0.6266], ["As", "8c", 0.2122, 0.6122, 0.8565], ["As", "8c", 0.2252, 0.1385, 0.3559], ["Se", "8c", 0.1426, 0.1219, 0.1553], ["Se", "8c", 0.2031, 0.2331, 0.3734], ["Se", "8c", 0.2068, 0.1284, 0.6553], ["Se", "8c", 0.2405, 0.5182, 0.8761]]}}, "values": {"volume_Å3_per_atom": 25.5, "density_g_per_cm3": 4.17, "formation_energy_eV_per_atom": -0.569, "band_gap_eV": 1.1, "least_direct_gap_eV": 1.16, "magnetic_order": "none"}, "measured": ["Measured at an unlisted temperature: a = 5.830 Å, b = 24.270 Å and c = 11.820 Å (Eisenmann and Schäfer, Zeitschrift für anorganische und allgemeine Chemie 456, 87, 1979; COD 1527333). The relaxed volume is 2.4% smaller. In the measured cell, the relaxed fractional coordinates put every atom within 0.18 Å of its measured place."], "notes_on_the_results": {"notes": ["Relaxed NaAsSe₂: space group Pbca, 64 atoms in the primitive cell, 25.50 Å³ per atom, 4.17 g/cm³", "Neighbours: Na1 and Na2 have 6 Se at 2.91 to 3.06 Å [NaSe₆ octahedron, angles 78 to 105°]. As1 and As2 have 3 Se at 2.32 to 2.49 Å [AsSe₃ trigonal pyramid]. Se1 and Se3 have 2 As at 2.47 to 2.49 Å (100° apart) and 2 Na at 2.99 to 3.06 Å. Se2 and Se4 have 1 As at 2.32 to 2.33 Å and 4 Na at 2.91 to 2.96 Å.", "Formation energy: −0.569 eV per atom, from bcc Na (space group Im-3m), grey As (space group R-3m) and trigonal Se (space group P3_121).", "Magnetism: no moments survive from a start with parallel spins.", "Band gap (OFR2): 1.10 eV, indirect, from a point near k = (0.33, 0, 0) to Γ. The least direct gap is 1.16 eV, at Γ. Here k is in the reciprocal axes of the conventional cell."]}, "run_times": {"this_calculation": ["The learned potential PET-MAD, first guess at the structure, which DFT may not use (64 atoms): 12 s on 4 vCPUs (Intel Xeon).", "VASP, OFR2 single point, 2 runs (64 atoms): 24 min (6 k-points, spin-polarised, light settings) and 45 min (12 k-points) on 16 vCPUs (AMD EPYC).", "The learned potential PET-OMat, finite-difference Hessian to precondition DFT's relaxation, 2 runs (64 atoms): 14 to 22 s each on 4 vCPUs.", "VASP, OFR2 relaxation, 2 runs (64 atoms, 5 steps): 57 min (6 k-points) and 82 min (12 k-points) on 32 vCPUs (AMD EPYC).", "VASP, OFR2 single point with band energies (64 atoms, 8 k-points, bands at 99 k-points): 2.2 h on 32 vCPUs (AMD EPYC).", "Together these used 163 vCPU-hours."]}}